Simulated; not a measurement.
{"formula": "Ba4RhSn", "space_group": "C2/c", "property": "plasma frequency and Fermi velocity", "method": {"name": "r²SCAN", "program": "The DFT code and BoltzTraP2 26.3.1", "known_error": "In our tests on 28 metals, its plasma frequencies missed the measured ones by 13% in the median and were mostly too high, most of all in the magnets Fe and FeSn, at 1.7 and 2.6 times the measured."}, "notes": ["BoltzTraP2 interpolated the bands from 979 irreducible k-points. The sums over the Fermi surface are at 300 K, without spin–orbit coupling. The plasma frequency is Drude's, unscreened. All electrons are taken to have one mean free path λ, which isn't calculated. Correlations that make electrons heavier are left out.", "These are the figures of the magnetic order that is given, and can change much with that order."], "caution": "The crystal's structure or ground state is in some doubt; see the notes after the results.", "values": {"plasma_frequency_eV": 1.46, "rms_fermi_velocity_1e5_m_per_s": 3.07, "resistivity_times_mean_free_path_1e-16_ohm_m2": 77.4, "lowest_plasma_frequency_eV": 1.18, "highest_plasma_frequency_eV": 1.88, "resistivity_times_mean_free_path_along_best_axis_1e-16_ohm_m2": 53.3, "resistivity_times_mean_free_path_along_worst_axis_1e-16_ohm_m2": 105, "spin_polarisation_of_current_percent": 24}, "structure": {"cell": {"a": 10.266, "b": 14.934, "c": 7.231, "beta": 119.18}, "sites": [["Ba", "8f", 0.1131, 0.166, 0.0756], ["Ba", "8f", 0.212, 0.4326, 0.3135], ["Rh", "4e", 0, 0.998, 0.25], ["Sn", "4e", 0, 0.6328, 0.25]], "relaxed_in": "r²SCAN", "starting_structure": "a calculated one from the Alexandria database"}, "ground_state": {"method": "r²SCAN", "program": "dft", "energy_above_hull_meV_per_atom": 61, "magnetic_order": "ferromagnetic", "kind_of_order_is_decided_in_this_method": false}, "notes_on_the_results": {"notes": ["The plasma frequency is 1.88 eV at 11° from c, 1.23 along b and 1.18 at 11° from the normal to the bc plane, with a root mean square of 1.46.", "The resistivity times λ is 53.3 × 10⁻¹⁶ Ω m² at 14° from c, 95.8 along b and 105 at 14° from the normal to the bc plane, with a harmonic mean of 77.4.", "The mean plasma frequency is 1.15 eV for the majority spin and 0.90 eV for the minority spin, which add in squares. In these sums the two spins have 0.20 and 0.15 states per eV and atom, with root-mean-square velocities of 3.21 and 2.87 × 10⁵ m/s. With one relaxation time, the current's spin polarisation is 24%, in favour of the majority spin.", "The remaining notes are on the crystal's structure and ground state.", "The magnetic order is undecided, since a rougher run with opposed spins, which are slight within the atomic spheres, ended near or below parallel spins and wasn't followed up. DFT often gives a metal weak moments that the real one lacks, so this one's may not be real."]}, "run_times": {"this_property": ["r²SCAN single point with band energies, 8 runs (12 atoms, 192 k-points, spin-polarised): from 49 s (bands at 54 k-points) to 2.5 min (bands at 320 k-points) on 16 vCPUs (AMD EPYC), summing to 13 min.", "BoltzTraP2, band interpolation and Boltzmann transport, 4 runs (12 atoms, 11 bands): from 4 s (54 irreducible k-points) to 6 s (979 irreducible k-points) on 4 vCPUs (AMD EPYC), summing to 19 s.", "Together these used 3.4 vCPU-hours."]}}